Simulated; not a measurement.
{"material": "amorphous SiO₂/largely crystalline HfO₂ with an oxide layer of 50% B and 50% Ce", "family": "dipole layers between amorphous silica and largely crystalline hafnia", "design": {"dopant": "B", "codopant": "Ce", "share": 50}, "added_cations_1e14_per_cm2": {"B": 3.63, "Ce": 3.63}, "method": "Learned potentials made this structure. NEP89 quenched the two films, and PET-MAD relaxed them, and then, with every mass set to 25 u, melted the middle of the stack at 5000 K, held it at 3200 K for 4.5 ps, cooled it to 1400 K in 9 ps and then to 100 K, and relaxed it. r²SCAN at 500 eV (PAW, Γ point, dipole correction) then relaxed it for up to 12 steps, towards 0.12 eV/Å. Atoms tagged 0 stayed where the potentials put them, and those tagged 2 moved as one body. The undoped stacks' and crystalline oxides' values were calculated beforehand in the DFT code, with the same PAW files. A threshold shift is the vacuum step of a blank, which is the same stack with a layer of HfO₂, less this stack's.", "check_against_measurements": "This method missed its check: for six elements, differences between mean shifts were 0.32 V off, where 0.25 was allowed and predicting no change gives 0.44. That supports a large change's direction, and not its size. The other quantities are unchecked. No measured shift was compared for B. No measured shift was compared for Ce.", "limits": "There is no silicon channel, gate metal or fixed charge, and the layer was put at the interface by hand. The potentials have no explicit long-range electrostatics. PET-MAD's energies favour large dipoles more than r²SCAN's do, so it probably exaggerates differences between layers. The slab's free faces can set its gap. The melt's height is fixed by an assumed volume for each oxide, which the added thickness mostly repeats.", "note": "This is one small glass. Its step scatters from glass to glass by 0.6 to 1.2 V, depending on the layer, so only the mean of many is a prediction. A state's shares are as the DFT code divides it among the atoms, and another division would give other shares.", "zero_of_the_shifts": "The blank only adds HfO₂ to HfO₂, which should shift nothing, yet its vacuum step lies 0.26 ± 0.05 V from that of the stack with no layer, for an unknown cause. So the zero of these shifts is unsure by about that much, and those from the blank were mostly more negative than the measured ones.", "threshold_shift_of_all_cells_V": {"mean": -0.518, "standard_error": 0.064, "cells": 124, "mean_from_the_stack_with_no_layer": -0.257}, "r2SCAN": {"vacuum_step_hafnia_less_silica_eV": -2.212, "slab_gap_eV": 1.299, "highest_filled_state_shares": {"O": 0.91, "Si": 0.0, "Hf": 0.01, "B": 0.02, "Ce": 0.06}, "lowest_empty_state_shares": {"O": 0.05, "Si": 0.0, "Hf": 0.0, "B": 0.0, "Ce": 0.95}, "threshold_shift_V": 1.041, "largest_force_left_eV_per_angstrom": 0.107, "dopants": {"B": {"effective_coordination_number": 2.99, "oxygen_bond_angstrom": 1.371, "share_of_its_oxygens_on_Si": 0.18, "share_of_its_oxygens_on_Hf": 0.45}, "Ce": {"effective_coordination_number": 5.07, "oxygen_bond_angstrom": 2.235, "share_of_its_oxygens_on_Si": 0.11, "share_of_its_oxygens_on_Hf": 0.68}}, "Si_O_Si_bridges": 47, "oxygens_on_one_Si": 3, "O_O_bonds": 0}, "structure_from_the_learned_potentials": {"cell_angstrom": [10.5, 10.5, 29.0], "elements": "O O O O O Si Si O O O O O O O Si O O Si O O O Si Si Si Si O O Si O O O Si O Si O O O O O O O Si O O O Si O Si O O Si Si O O Si O Si O O Si Si O O O Si O Si O O Si O Si Hf Hf Hf Hf Hf O O O O Hf O O Hf O Hf Hf Hf O O O O Hf O Hf O O O O O O O O O O O O O O O Hf Hf O Hf O Hf O O O Hf O Hf O O O O Hf O Hf O Hf Hf Hf O O O O O O O O O Hf O O O O B O B O O Ce Ce O O B Ce O O Ce O O O B", "tags": "1110111100111110000111101000101100000110110110000100000100101100011000012121212121222121221112221112222122112112122122121111221111112122122122111111111111111111111111", "positions_angstrom": [[2.977, 8.502, 12.697], [2.717, 3.41, 12.148], [2.47, 4.584, 9.896], [6.349, 4.383, 5.752], [7.055, 8.91, 9.377], [3.146, 7.148, 11.773], [1.631, 4.54, 12.642], [4.721, 6.91, 11.489], [3.03, 7.819, 6.104], [0.044, 4.913, 8.482], [10.303, 0.225, 9.996], [8.453, 3.569, 11.944], [8.548, 9.806, 11.676], [6.271, 4.886, 11.546], [2.337, 9.908, 12.137], [4.617, 9.996, 6.273], [5.6, 1.878, 5.758], [1.66, 4.864, 8.539], [2.139, 3.711, 7.506], [2.355, 5.977, 12.559], [7.394, 7.378, 11.452], [6.852, 3.356, 11.666], [2.468, 8.81, 9.424], [7.954, 4.515, 6.016], [6.169, 6.383, 10.944], [3.749, 8.804, 8.453], [10.024, 2.492, 7.438], [2.183, 3.877, 5.886], [6.303, 2.645, 10.269], [4.959, 3.397, 7.832], [0.717, 9.926, 12.379], [10.066, 3.021, 11.119], [3.728, 3.622, 5.456], [8.817, 10.15, 6.152], [9.662, 0.844, 5.421], [1.021, 2.878, 5.29], [1.15, 9.013, 8.451], [6.508, 2.522, 13.066], [6.295, 6.457, 9.305], [2.187, 6.271, 7.944], [0.258, 4.376, 11.779], [2.542, 3.066, 10.54], [5.723, 0.973, 8.231], [9.496, 8.318, 9.814], [2.614, 10.009, 10.532], [6.803, 7.678, 8.303], [1.872, 5.429, 5.477], [10.202, 9.527, 8.935], [5.679, 7.827, 7.134], [3.158, 0.539, 12.951], [5.149, 3.364, 6.204], [10.038, 2.383, 5.81], [9.385, 9.998, 7.654], [8.171, 4.303, 7.632], [5.798, 0.552, 6.649], [3.776, 2.24, 9.872], [9.48, 3.697, 8.38], [8.848, 3.365, 5.27], [1.053, 2.488, 10.348], [4.233, 8.568, 6.939], [8.099, 8.606, 10.637], [9.147, 3.069, 9.779], [7.244, 10.468, 6.269], [8.555, 5.945, 5.5], [9.135, 7.288, 6.219], [0.971, 4.229, 14.1], [5.217, 2.322, 9.07], [8.223, 7.359, 7.578], [0.26, 7.228, 6.397], [1.817, 6.752, 6.432], [8.934, 8.699, 5.418], [9.974, 0.133, 11.583], [0.915, 1.357, 23.294], [5.0, 5.048, 19.562], [3.509, 3.108, 22.209], [10.128, 8.55, 19.554], [8.757, 6.607, 22.186], [7.46, 6.464, 16.347], [2.393, 4.856, 21.913], [6.217, 6.895, 19.312], [7.638, 4.858, 21.901], [2.354, 10.008, 18.255], [4.88, 3.112, 23.682], [7.322, 10.102, 23.719], [6.174, 1.356, 23.305], [3.762, 7.25, 15.491], [3.51, 6.609, 22.206], [7.871, 3.094, 17.805], [8.755, 10.107, 22.185], [2.066, 3.105, 23.73], [2.236, 4.363, 16.092], [1.382, 5.256, 18.557], [9.14, 4.774, 17.952], [6.174, 4.857, 23.302], [10.124, 3.107, 23.661], [0.919, 4.855, 23.296], [1.044, 2.974, 19.674], [6.132, 9.899, 19.419], [0.192, 3.108, 16.004], [4.919, 1.364, 21.724], [4.92, 8.358, 21.722], [7.323, 6.608, 23.717], [2.065, 6.608, 23.722], [3.651, 10.062, 20.085], [7.639, 8.357, 21.898], [10.166, 1.361, 21.704], [4.101, 3.145, 19.992], [8.988, 3.047, 19.976], [10.167, 8.361, 21.706], [6.637, 1.779, 18.719], [5.726, 10.003, 14.072], [6.176, 8.355, 23.301], [7.85, 6.396, 18.243], [7.322, 3.108, 23.719], [0.918, 8.358, 23.293], [3.756, 6.626, 20.122], [3.508, 10.11, 22.205], [4.878, 10.11, 23.677], [8.906, 10.221, 20.015], [2.064, 10.108, 23.726], [0.432, 0.806, 15.795], [6.714, 4.553, 18.64], [4.965, 1.219, 19.604], [0.671, 7.177, 15.898], [10.125, 6.608, 23.66], [4.879, 6.609, 23.682], [0.923, 10.19, 19.807], [4.836, 8.327, 19.613], [9.031, 7.6, 15.014], [6.149, 1.317, 14.739], [3.673, 1.244, 18.12], [10.328, 4.673, 19.595], [8.756, 3.108, 22.186], [10.297, 1.344, 19.503], [2.391, 1.36, 21.911], [10.167, 4.856, 21.708], [7.269, 2.789, 15.931], [2.394, 8.361, 21.912], [4.917, 4.862, 21.723], [8.61, 5.268, 14.652], [10.123, 10.113, 23.659], [7.638, 1.357, 21.907], [9.233, 1.295, 14.744], [7.565, 10.323, 18.075], [8.548, 8.435, 18.18], [1.808, 1.563, 14.589], [9.904, 1.669, 12.09], [1.218, 8.198, 18.395], [1.164, 3.885, 15.422], [3.938, 4.917, 17.941], [3.042, 1.288, 14.12], [4.187, 1.6, 14.83], [6.416, 0.051, 16.49], [4.356, 9.186, 15.423], [2.363, 6.637, 17.019], [1.075, 1.145, 17.741], [3.901, 8.566, 17.875], [8.372, 6.434, 15.31], [2.524, 3.229, 18.024], [9.019, 1.285, 17.821], [2.395, 7.48, 10.363], [8.97, 3.25, 14.235], [10.312, 9.43, 15.784], [2.44, 9.963, 16.204], [9.287, 6.578, 19.946], [10.193, 8.088, 15.566]]}, "structure_after_r2SCAN": {"cell_angstrom": [10.5, 10.5, 29.0], "elements": "O O O O O Si Si O O O O O O O Si O O Si O O O Si Si Si Si O O Si O O O Si O Si O O O O O O O Si O O O Si O Si O O Si Si O O Si O Si O O Si Si O O O Si O Si O O Si O Si Hf Hf Hf Hf Hf O O O O Hf O O Hf O Hf Hf Hf O O O O Hf O Hf O O O O O O O O O O O O O O O Hf Hf O Hf O Hf O O O Hf O Hf O O O O Hf O Hf O Hf Hf Hf O O O O O O O O O Hf O O O O B O B O O Ce Ce O O B Ce O O Ce O O O B", "tags": "1110111100111110000111101000101100000110110110000100000100101100011000012121212121222121221112221112222122112112122122121111221111112122122122111111111111111111111111", "positions_angstrom": [[2.921, 8.522, 12.694], [2.653, 3.411, 12.137], [2.492, 4.576, 9.884], [6.349, 4.383, 5.752], [7.045, 8.927, 9.354], [3.12, 7.173, 11.754], [1.564, 4.576, 12.537], [4.702, 6.982, 11.499], [3.03, 7.819, 6.104], [0.044, 4.913, 8.482], [10.295, 0.241, 9.977], [8.412, 3.635, 11.859], [8.491, 9.863, 11.637], [6.21, 4.935, 11.501], [2.256, 9.918, 12.132], [4.617, 9.996, 6.273], [5.6, 1.878, 5.758], [1.66, 4.864, 8.539], [2.139, 3.711, 7.506], [2.327, 5.989, 12.509], [7.367, 7.417, 11.442], [6.815, 3.425, 11.58], [2.464, 8.831, 9.416], [7.954, 4.515, 6.016], [6.138, 6.438, 10.932], [3.749, 8.804, 8.453], [10.024, 2.492, 7.438], [2.183, 3.877, 5.886], [6.306, 2.68, 10.211], [4.959, 3.397, 7.832], [0.64, 9.929, 12.362], [10.106, 3.008, 11.04], [3.728, 3.622, 5.456], [8.817, 10.15, 6.152], [9.662, 0.844, 5.421], [1.021, 2.878, 5.29], [1.15, 9.013, 8.451], [6.458, 2.637, 12.988], [6.264, 6.479, 9.301], [2.187, 6.271, 7.944], [0.246, 4.426, 11.594], [2.554, 3.059, 10.52], [5.723, 0.973, 8.231], [9.487, 8.335, 9.831], [2.584, 10.027, 10.542], [6.803, 7.678, 8.303], [1.872, 5.429, 5.477], [10.202, 9.527, 8.935], [5.679, 7.827, 7.134], [3.02, 0.517, 13.034], [5.149, 3.364, 6.204], [10.038, 2.383, 5.81], [9.385, 9.998, 7.654], [8.171, 4.303, 7.632], [5.798, 0.552, 6.649], [3.788, 2.227, 9.88], [9.48, 3.697, 8.38], [8.848, 3.365, 5.27], [1.077, 2.458, 10.306], [4.233, 8.568, 6.939], [8.075, 8.637, 10.619], [9.143, 3.007, 9.746], [7.244, 10.468, 6.269], [8.555, 5.945, 5.5], [9.135, 7.288, 6.219], [0.771, 4.31, 13.939], [5.21, 2.319, 9.049], [8.223, 7.359, 7.578], [0.26, 7.228, 6.397], [1.817, 6.752, 6.432], [8.934, 8.699, 5.418], [9.923, 0.165, 11.549], [0.848, 1.473, 23.023], [4.902, 5.16, 19.29], [3.442, 3.223, 21.938], [10.067, 8.657, 19.294], [8.691, 6.723, 21.915], [7.303, 6.659, 16.129], [2.326, 4.972, 21.642], [6.115, 6.999, 19.053], [7.571, 4.974, 21.63], [2.293, 10.105, 17.969], [4.813, 3.227, 23.412], [7.255, 10.218, 23.448], [6.107, 1.472, 23.034], [3.662, 7.294, 15.248], [3.443, 6.725, 21.935], [7.806, 3.212, 17.635], [8.689, 10.223, 21.914], [2.0, 3.221, 23.459], [2.095, 4.479, 15.867], [1.307, 5.362, 18.302], [9.052, 4.919, 17.695], [6.108, 4.973, 23.032], [10.058, 3.223, 23.39], [0.852, 4.971, 23.025], [0.972, 3.102, 19.433], [6.052, 9.985, 19.128], [0.018, 3.266, 15.894], [4.853, 1.479, 21.453], [4.853, 8.473, 21.451], [7.256, 6.723, 23.446], [1.998, 6.724, 23.452], [3.577, 10.172, 19.819], [7.572, 8.472, 21.627], [10.1, 1.476, 21.433], [4.022, 3.245, 19.717], [8.918, 3.161, 19.698], [10.1, 8.477, 21.435], [6.619, 1.858, 18.529], [5.651, 10.164, 13.85], [6.109, 8.471, 23.03], [7.757, 6.519, 18.001], [7.256, 3.224, 23.448], [0.852, 8.474, 23.022], [3.662, 6.738, 19.852], [3.441, 10.226, 21.934], [4.812, 10.226, 23.406], [8.842, 10.346, 19.754], [1.997, 10.224, 23.456], [0.181, 0.994, 15.655], [6.638, 4.664, 18.423], [4.904, 1.311, 19.334], [0.504, 7.345, 15.683], [10.059, 6.724, 23.389], [4.812, 6.725, 23.411], [0.859, 10.297, 19.544], [4.747, 8.433, 19.332], [8.864, 7.833, 14.814], [6.072, 1.43, 14.625], [3.644, 1.335, 17.834], [10.254, 4.802, 19.326], [8.689, 3.224, 21.915], [10.256, 1.456, 19.252], [2.324, 1.476, 21.64], [10.1, 4.972, 21.437], [7.146, 2.965, 15.787], [2.327, 8.477, 21.642], [4.85, 4.978, 21.452], [8.384, 5.516, 14.368], [10.056, 10.229, 23.388], [7.571, 1.473, 21.637], [9.021, 1.451, 14.596], [7.529, 10.421, 17.838], [8.484, 8.534, 17.95], [1.694, 1.746, 14.564], [9.891, 1.707, 12.045], [1.158, 8.291, 18.167], [0.993, 3.992, 15.26], [3.857, 5.008, 17.666], [2.915, 1.38, 14.127], [4.096, 1.702, 14.769], [6.378, 0.16, 16.278], [4.209, 9.26, 15.064], [2.258, 6.757, 16.757], [1.046, 1.292, 17.532], [3.827, 8.658, 17.597], [8.194, 6.661, 15.066], [2.45, 3.315, 17.765], [9.001, 1.385, 17.538], [2.373, 7.502, 10.353], [8.78, 3.467, 14.092], [10.133, 9.6, 15.73], [2.33, 10.012, 15.949], [9.212, 6.691, 19.7], [10.03, 8.27, 15.407]]}, "run_times": ["melt and quench of 2 cells with the learned potential PET-MAD, 64 runs (166 atoms): 3,548 to 6,232 s each on 4 vCPUs (AMD EPYC, Intel Xeon).", "r²SCAN relaxation, 127 runs (166 atoms): 503 to 9,206 s each on 16 vCPUs (AMD EPYC, Intel Xeon).", "HSE06 single point, 4 runs (166 atoms): 653 to 1,732 s each on 16 vCPUs (AMD EPYC, Intel Xeon)."]}